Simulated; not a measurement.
{"formula": "Sr2ZnO3", "space_group": "Pnma", "property": "surface energy and band edges", "of": {"face": "(1 0 0)", "termination": "Sr, with O at 0.39 Å beneath it as cut"}, "method": {"name": "r²SCAN on a slab, with HSE06 for the band edges that are marked so", "program": "dft", "known_error": "In our tests on ten faces, ionisation energies were on average 0.4 eV off in HSE06 and 0.8 in r²SCAN, and up to 1.1 and 1.7 too low (MgO), and seven faces' affinities 0.3 and 0.4 eV off on average, and up to 0.9 and 1.2; the surface energy is untested."}, "notes": ["The band edges are the crystal's own, and leave out the face's states in the gap.", "The cut breaks 20.6 Sr–O (2.57 to 3.00 Å) and 4.1 Zn–O (1.96 Å) bonds per nm², for the two new faces together.", "The slab is bare and stoichiometric. A learned potential (PET-OMat) chose its cut and starting positions, from which r²SCAN relaxed it, with its middle held. A reconstruction may have been missed.", "The remaining notes are on the crystal's structure and ground state.", "The gap in r²SCAN is typically 20 to 30% too narrow, by our tests."], "caution": "Some of these results are doubtful; see the notes after them.", "structure": {"cell": {"a": 7.222, "b": 3.485, "c": 13.917}, "sites": [["Sr", "4c", 0.0912, 0.25, 0.2175], ["Sr", "4c", 0.2196, 0.25, 0.9514], ["Zn", "4c", 0.1121, 0.25, 0.6248], ["O", "4c", 0.0197, 0.25, 0.4], ["O", "4c", 0.1655, 0.25, 0.7667], ["O", "4c", 0.363, 0.25, 0.5711]], "relaxed_in": "r²SCAN", "starting_structure": "a guess, made by putting other elements into another crystal's structure, and relaxing or resizing it with learned potentials", "slab": {"atoms": 72, "thickness_A": 21.7, "surface_cell": {"a": 3.49, "b": 13.92, "gamma": 90.0}}}, "values": {"surface_energy_J_per_m2": 1.26, "ionisation_energy_eV": 4.21, "electron_affinity_eV": 0.92, "ionisation_energy_hse06_eV": 4.85, "electron_affinity_hse06_eV": 0.55, "gap_at_face_eV": 2.46, "filled_surface_states_above_valence_top_eV": 0.37, "empty_surface_states_below_conduction_bottom_eV": 0.46, "tensile_surface_stress_averaged_over_directions_N_per_m": 0.1, "outer_atoms_move_out_from_slab_middle_A": {"Sr": -0.26}}, "ground_state": {"method": "r²SCAN", "program": "dft", "energy_above_hull_meV_per_atom": 6, "magnetic_order": "none"}, "notes_on_the_results": {"notes": ["The lowest of the face's empty states lies only 1.38 eV under the vacuum level, and so may reach well outside the face.", "Another cut of this face gives 1.21 J/m²."]}, "run_times": {"this_property": ["The learned potential PET-OMat, first guess at the structure, which DFT may not use (24 atoms): 11 s on 4 vCPUs (Intel Xeon).", "The learned potential PET-OMat, screening and relaxations of candidate slabs, 3 runs (at most 128 atoms): from 91 s (1 face) to 5.7 min (15 faces) on 16 vCPUs, summing to 9.0 min.", "r²SCAN single point, 10 runs (cell with vacuum): from 29 s (48 atoms, 18 k-points) to 91 s (72 atoms, 12 k-points) on 16 vCPUs (Intel Xeon), summing to 8.8 min.", "r²SCAN single point, 9 runs: from 24 s (24 atoms, 36 k-points) to 44 s (48 atoms, 4 k-points, cell with vacuum) on 4 vCPUs (Intel Xeon), summing to 5.2 min.", "r²SCAN relaxation in a fixed cell, 10 runs (cell with vacuum): from 20 s (24 atoms, 15 k-points, 5 steps) to 74 s (48 atoms, 15 k-points, 5 steps) on 16 vCPUs (Intel Xeon), summing to 7.7 min.", "r²SCAN single point with band energies, 5 runs (cell with vacuum): from 67 s (48 atoms, 18 k-points, bands at 28 k-points) to 3.1 min (72 atoms, 12 k-points, bands at 23 k-points) on 16 vCPUs (Intel Xeon), summing to 11 min.", "r²SCAN single point with band energies, 2 runs (24 atoms, 24 k-points, bands at 1 k-point): 17 to 20 s each on 4 vCPUs (Intel Xeon).", "HSE06 single point, 6 runs: from 43 s (24 atoms, 24 k-points) to 82 s (48 atoms, 4 k-points, cell with vacuum) on 16 vCPUs (Intel Xeon), summing to 6.5 min.", "Together these used 12 vCPU-hours.", "These runs were for 5 cuts of its faces together."]}}